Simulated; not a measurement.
{"formula": "ScGe", "space_group": "Cmcm", "property": "dilute substitutional solute", "of": {"solute": "Cu"}, "method": {"name": "r²SCAN supercell, relaxed in a fixed cell and corrected for its strain", "program": "dft", "known_error": "In pure non-magnetic metals, plain r²SCAN missed 22 measured heats of solution by 0.13 eV on average and up to 0.5, 32 changes of volume by 0.6 Å³ and up to 3.8, with transition metals' the worst, and 18 bindings with a vacancy by 0.07 eV and up to 0.2, and all three heats at saturation were 0.3 to 0.7 eV too high; no compound was checked."}, "notes": ["One atom of Cu took the place of one of Ge or Sc in a supercell of 48 atoms that repeats every 10.1 Å, and the atoms were relaxed in the fixed cell. Each of two unlike sites was calculated."], "caution": "Some of these results are doubtful; see the notes after them.", "structure": {"cell": {"a": 4.013, "b": 10.085, "c": 3.768}, "sites": [["Sc", "4c", 0, 0.1364, 0.25], ["Ge", "4c", 0, 0.4102, 0.25]], "relaxed_in": "r²SCAN", "starting_structure": "a calculated one from the Materials Project"}, "values": {"replaces": "Ge", "heat_of_solution_from_its_element_eV": 0.55, "chemical_potential_of_the_replaced_atom_for_that_heat_from_its_element_eV": -0.61, "heat_of_solution_at_saturation_eV": 0.88, "change_of_volume_Å3_per_solute_atom": -0.8}, "ground_state": {"method": "r²SCAN", "program": "dft", "energy_above_hull_meV_per_atom": 0, "magnetic_order": "none"}, "notes_on_the_results": {"notes": ["Its heat of solution on Ge is 0.55 eV, counted from fcc Cu (space group Fm-3m). That is for the growth of the host that favours the solute most, with a chemical potential, counted from the element at 0 K, of −0.61 eV for Ge, in equilibrium with solid Sc₅Ge₄ from the Materials Project. The heat would be 1.11 eV on Sc, in the growth that favours each. So those differences needn't be site preferences. The Cu prefers the site of Ge to that of Sc by 1.16 eV where the host is grown poorest in Ge, and the site of Sc to that of Ge by 0.05 eV where it is poorest in Sc. At saturation the heat on Ge is 0.88 eV, with chemical potentials, counted from the elements at 0 K, of −0.33 eV for Cu and −0.61 eV for Ge, in equilibrium with solid Sc₅Ge₄ from the Materials Project and solid ScCuGe from the Materials Project. The higher the heat at saturation, the less dissolves.", "With the Cu on Ge, relaxing moves the nearest atoms: 2 Ge by 0.08 Å inwards; 7 Sc by 0.04 Å inwards on average. The Cu ends 0.14 Å off the site, and as nearest neighbours has 2 Ge at 2.44 Å and 7 Sc at 2.77 to 2.95 Å. By the cell's stress and the host's bulk modulus, each atom of Cu would shrink the crystal by 0.8 Å³, or 4% of a mean atom's volume. The Cu has next to no moment.", "On Sc the Cu would change the volume by −2.3 Å³, ends 0.79 Å off the site, and has 3 Ge at 2.45 to 2.49 Å.", "No site between the atoms was calculated. Each cell was relaxed again after the Cu had been pushed 0.3 Å off its place, so that no symmetry could hold it. That lowered the cell's energy by 0.04 eV for the lone Cu on Sc, and the results above are for that form. A lower form may still have been missed. Zero-point motion and the entropy of vibrations are left out."]}, "run_times": {"this_property": ["Choice of a supercell: 2 s on 16 vCPUs (Intel Xeon).", "r²SCAN single point (4 atoms, 1,920 k-points): 49 s on 4 vCPUs (Intel Xeon Platinum 8488C).", "r²SCAN single point, 8 runs: from 19 s (4 atoms, 1,920 k-points) to 3.9 min (48 atoms, 160 k-points) on 16 vCPUs (AMD EPYC), summing to 13 min.", "r²SCAN relaxation in a fixed cell, 7 runs (48 atoms, 3×3×3 k-mesh): from 25 s (4 steps) to 1.9 min (6 steps) on 16 vCPUs (AMD EPYC), summing to 7.5 min.", "Together these used 5.6 vCPU-hours.", "Its runs, timed or not, include those on the perfect crystal, but not any shared ones behind its elements' energies and its competing phases."]}}